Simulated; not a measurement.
{"formula": "Cu2PuCl8", "space_group": "P-1", "property": "orbital make-up of the electronic states", "method": {"name": "r²SCAN+U+rVV10 (U = 3 eV on Cu), with Löwdin's projections of the states", "program": "our DFT code", "known_error": "In our tests on eleven compounds of Cr to Ni, VASP's U, which acts on other orbitals than our DFT code's, gave the d states 1 to 9 points more of the valence edge, in one made the lowest empty state another band's, and moved the d states' centre up by up to 0.4 eV and the anion's p down by up to 0.6 in the five where those were compared, while another choice of orbitals often changes a share by 10 to 60% of itself."}, "notes": ["Our DFT code projects the states on free atoms' orbitals, made orthogonal by Löwdin's method, and our own script averages over energy, so counts and shares are approximate.", "A shell's centre is the mean energy of the middle 80% of its filled states, over all its element's atoms, and its marks are the means around their 10% and 90% points. Its count includes its share of the bonds, so a formally empty shell has one too.", "Energies are from the valence-band top, and states are counted down to −12 eV, or −17 for Pu 6d and Cl 3p. A shell may have gaps between its marks, so its centre is a mean and needn't be a level. Weight in a distant band can pull a mark far out, and the centre too.", "The U lowers the filled states of the shell that it acts on and raises the empty ones, so these figures depend on its size.", "In reality the 5f states of Pu are much changed by spin–orbit coupling and by correlation, which are left out, so their figures are only a rough guide.", "The shares of the highest filled and the lowest empty state are means over any states that are degenerate with them. Those within 0.3 eV can differ, since a flatter band nearby can outweigh that state.", "The rest of the states lies in shells that aren't named, such as most elements' outer s, or in no orbital, as between the atoms. Most metals' empty p shells aren't projected on, so their neighbours' counts and shares take in part of that weight.", "The d shell of Pu is wide enough to take in part of the neighbours' states, so its weight in the filled states can be too high.", "The remaining notes are on the crystal's structure and ground state.", "A partly filled 5f shell has several states in r²SCAN, and a calculation can end in one that is up to 0.1 eV per atom above the lowest, with another gap and another ranking of the magnetic orders. An order of the 5f electrons can distort a crystal far more here than it really does: in our tests it strained a cubic one by 3.5%.", "r²SCAN puts the filled 5f levels of plutonium too high and the empty ones too low, so the real gap may be much wider than r²SCAN's, as it was by 1.5 to 2 eV in our tests of three dioxides.", "r²SCAN+U+rVV10 can choose the wrong magnetic order, or give one to a crystal that really has none."], "caution": "The crystal's structure or ground state is in some doubt; see the notes after the results.", "values": {"filled_shells": {"Cu 3d": {"electrons_per_atom": 9.3, "centre_eV": -3.4, "lower_mark_eV": -4.9, "upper_mark_eV": -1.5}, "Pu 6d": {"electrons_per_atom": 2.2, "centre_eV": null, "lower_mark_eV": null, "upper_mark_eV": -1.6}, "Pu 5f": {"electrons_per_atom": 4.9, "centre_eV": -1.24, "lower_mark_eV": -2.3, "upper_mark_eV": -0.3}, "Cl 3p": {"electrons_per_atom": 5.4, "centre_eV": -1.99, "lower_mark_eV": -4.0, "upper_mark_eV": -0.6}}, "shares_within_0.3_eV_of_the_valence_band_top_percent": {"Cl 3p": 65, "Pu 5f": 24, "Cu 3d": 9, "the rest": 2}, "shares_within_0.3_eV_of_the_conduction_band_bottom_percent": {"Pu 5f": 82, "Cl 3p": 9, "Cu 3d": 7, "the rest": 2}, "shares_of_the_highest_filled_state_percent": {"Cl 3p": 54, "Pu 5f": 41, "Cu 3d": 4, "the rest": 1}, "shares_of_the_lowest_empty_state_percent": {"Pu 5f": 85, "Cu 3d": 8, "Cl 3p": 5, "the rest": 2}, "other_spins_edge_below_the_valence_band_top_eV": 0.21, "other_spins_edge_above_the_conduction_band_bottom_eV": 1.09, "top_and_bottom_have_opposite_spins": false}, "structure": {"cell": {"a": 6.135, "b": 6.227, "c": 7.38, "alpha": 99.91, "beta": 94.74, "gamma": 99.99}, "sites": [["Cu", "2i", 0.2768, 0.4804, 0.3546], ["Pu", "1a", 0, 0, 0], ["Cl", "2i", 0.0757, 0.7417, 0.6956], ["Cl", "2i", 0.1364, 0.7429, 0.2088], ["Cl", "2i", 0.383, 0.2527, 0.0576], ["Cl", "2i", 0.3961, 0.2807, 0.5594]], "relaxed_in": "r²SCAN+U+rVV10 (U = 3 eV on Cu)", "starting_structure": "a calculated one from the Alexandria database"}, "ground_state": {"method": "r²SCAN+U+rVV10", "program": "our DFT code", "energy_above_hull_meV_per_atom": 66, "magnetic_order": "ferrimagnetic"}, "notes_on_the_results": {"notes": ["Part of Pu 6d lies far down, among the s bands, which pull its lower mark down to −14.5 eV, and can pull its centre too, which comes out at −5.54 eV, so neither is given as a value.", "The remaining notes are on the crystal's structure and ground state.", "The crystal's relaxation moved far from the starting structure.", "The crystal's relaxation began in space group C2/m with 11 atoms in the primitive cell, and didn't keep that symmetry.", "The ground state's moments on plutonium are the spins alone, without the orbital moments that spin–orbit coupling brings. The real moments on plutonium, and their order, may be quite different, or they may vanish.", "The electrons with a U may settle in several states, and this is the lowest that a search found in this cell."]}, "run_times": {"this_property": ["Our DFT code, r²SCAN+U+rVV10 single point with density of states (11 atoms, 100 k-points, 648-point k-mesh for the density of states, spin-polarised): 7.3 min on 16 vCPUs (Intel Xeon)."]}}